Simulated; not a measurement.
{"title": "The residual resistivity of Ir (fcc) with C between the sites, 5.8 for each 100 of all its sites", "composition, at.%": {"Ir": 94.5, "C": 5.5}, "the perfect crystal": "Ir (fcc), Fm-3m (225)", "series": ["The residual resistivity of Ir (fcc) with C between the sites", "The residual resistivity of Ir (fcc) with defects, about 6 for each 100 of all the crystal's sites", "The residual resistivity of conductors with C between the sites, about 6 for each 100 of all the crystal's sites"], "method": "The Kubo–Greenwood formula, summed by our own script on the levels and velocities of plane-wave PAW DFT in VASP 6.6.1, in r²SCAN, PBEsol and LDA, all on structures that PBEsol relaxed at 520 eV on 2×2×2 k-points. Each method has one self-consistent run on each cell, on 8 other inequivalent k-points, at 400 eV, with a Gaussian smearing of 0.1 eV and the PBE PAW datasets C and Ir. The runs have no spin, and no moments were tried. A periodic cell conducts perfectly by itself, so each one's conductivity, as a mean over directions, was summed with an added scattering rate η of 0.1 to 0.5 eV (a Lorentzian's half width), and fitted to 1/(ρ + aη) + cη. The result is the cells' mean ρ, and the extrapolation is our own. The atoms are at rest, so it leaves out phonons, as well as grain boundaries, surfaces, spin–orbit coupling and localisation beyond the cell.", "structures found by": "Three supercells of different shapes each had 208 Ir sites. In each, 12 C atoms were put at random, but at least 2.45 Å apart, on images of one place. That place is the lowest that the learned potential PET-MAD found for a lone one, by relaxing it from 3 holes and points between neighbours. Each cell was shaken and relaxed on PET-MAD, and PBEsol then relaxed its atoms and its cell. The disorder is frozen in, and wasn't annealed. We didn't calculate whether the crystal would hold so much, or would hold it in this form, so a real film may instead have other defects, clusters or a second phase.", "our tests": "We compared about 680 of our results with about 3 defects for each 100 sites, in PBEsol, with the dilute limit by another method and program, which they needn't match exactly. In hosts with ample carriers, about 530 defects with no spin gave a median of 0.99 times that limit, with four fifths between 0.78 and 1.22 times, and all between 0.3 and 2.5. Another 70 weak scatterers, whose limit is under 5 µΩ·cm, gave 0.8 to 2.3 times, and 34 that were run with spin 0.2 to 1.9. In semimetals and other hosts with few carriers, 46 gave 0.1 to 3.3 times. That leaves out the cases that we call unresolved and ten whose guests lay in another place, and no larger amount was compared. The functionals share these errors, so their spread is no bound on them.", "lab check": "This method narrowly passed its lab check on crystals. r²SCAN (or PBEsol, for three with moments) was off by a factor of 1.32 on average, where our limit for passing is 1.35, against the measured residual resistivities of 21 crystals with 2 to 26% of vacancies or solutes. It gave 0.6 to 1.3 times the measured value, but 3.5 times for one nitride whose perfect crystal is unstable. It put in the right order all ten pairs that differ only in amount, and whose measured values differ by over 20%. None had interstitials or exchanged atoms, and none was of NiAl, TiN, Ru, Mo, Rh or Ir.", "doubts": ["Spin–orbit coupling, which these values lack, raised the resistivity of a lone defect of their sort by 20% in our other runs."], "results": {"r²SCAN": {"the residual resistivity, in µΩ·cm": 11.8, "the same from each cell alone, µΩ·cm": [11.7, 11.4, 12.2], "the same from η of 0.2 to 0.6 eV, µΩ·cm": 12.3, "the same for the perfect crystal, which should give zero, µΩ·cm": 0.1, "states at the Fermi level, per eV and atom": 0.91, "the perfect crystal's states there": 0.81}, "PBEsol": {"the residual resistivity, in µΩ·cm": 11.9, "the same from each cell alone, µΩ·cm": [11.8, 11.6, 12.5], "the same from η of 0.2 to 0.6 eV, µΩ·cm": 12.5, "the same for the perfect crystal, which should give zero, µΩ·cm": 0.1, "states at the Fermi level, per eV and atom": 0.96, "the perfect crystal's states there": 0.84}, "LDA": {"the residual resistivity, in µΩ·cm": 11.9, "the same from each cell alone, µΩ·cm": [11.6, 11.5, 12.4], "the same from η of 0.2 to 0.6 eV, µΩ·cm": 12.4, "the same for the perfect crystal, which should give zero, µΩ·cm": 0.1, "states at the Fermi level, per eV and atom": 0.96, "the perfect crystal's states there": 0.84}}, "the methods' range, as % of their mean": 1, "the resistivity over the number of defects for each 100 of all the sites, µΩ·cm": {"r²SCAN": 2.0, "PBEsol": 2.1, "LDA": 2.1}, "each element's rough share of the states at the Fermi level within the atoms' spheres, in r²SCAN, %": {"Ir": 100, "C": 0}, "the relaxed cells, in PBEsol": {"density, g/cm³": 22.0, "the perfect crystal's density, g/cm³": 22.6, "swelling over the perfect crystal with as many sites, % by volume (unsure by 0.5 points or more)": 3.3, "a guest's mean number of host atoms within 1.25 times its distance from the second nearest": {"Ir": 6.0}, "the largest principal strain of any cell against the perfect crystal, at equal volumes, % (unsure by up to 2 points)": 0.1, "rms move of the atoms from their sites, Å": 0.07, "shortest and typical distance from an atom of the first element to the nearest of the second, Å": {"C–C": [2.81, 3.59], "C–Ir": [1.97, 2.02], "Ir–Ir": [2.59, 2.66]}}, "the first cell": {"vectors, Å": [[3.883, -9.683, 9.686], [3.874, -7.759, -11.632], [13.563, 5.808, 0.009]], "atoms, Å": [["C", 11.62, -5.88, 0.04], ["C", 11.63, 0.01, 1.96], ["C", 7.79, -1.89, 3.88], ["C", 17.44, -5.82, -5.81], ["C", 11.63, -11.64, 1.93], ["C", 11.62, -3.85, -2.0], ["C", 5.77, -3.89, 3.88], ["C", 3.93, -7.76, 1.9], ["C", 9.74, -7.79, 3.87], ["C", 3.87, -1.94, -0.02], ["C", 11.61, -3.84, -9.68], ["C", 15.47, -1.96, 3.94], ["Ir", 17.43, -3.84, -9.69], ["Ir", 17.45, -5.77, -7.84], ["Ir", 17.43, -7.86, -5.76], ["Ir", 15.51, -11.62, -3.86], ["Ir", 17.45, -9.71, -3.84], ["Ir", 19.4, -7.77, -3.82], ["Ir", 15.51, -13.56, -2.04], ["Ir", 17.48, -11.6, -1.95], ["Ir", 19.39, -9.69, -1.92], ["Ir", 11.61, -5.88, -9.7], ["Ir", 13.66, -3.85, -9.69], ["Ir", 15.5, -1.92, -9.68], ["Ir", 9.59, -9.58, -7.74], ["Ir", 11.62, -7.63, -7.73], ["Ir", 13.57, -5.8, -7.72], ["Ir", 15.48, -3.84, -7.76], ["Ir", 9.68, -11.64, -5.7], ["Ir", 11.63, -9.69, -5.7], ["Ir", 13.57, -7.75, -5.78], ["Ir", 15.4, -5.79, -5.81], ["Ir", 17.44, -3.76, -5.81], ["Ir", 9.69, -13.58, -3.85], ["Ir", 11.63, -11.65, -3.86], ["Ir", 13.58, -9.7, -3.87], ["Ir", 15.49, -7.78, -3.84], ["Ir", 17.44, -5.82, -3.77], ["Ir", 9.67, -15.5, -1.94], ["Ir", 11.61, -13.57, -1.95], ["Ir", 13.56, -11.61, -1.96], ["Ir", 15.52, -9.69, -1.94], ["Ir", 17.45, -7.77, -1.92], ["Ir", 15.53, -11.5, 0.0], ["Ir", 17.47, -9.67, 0.01], ["Ir", 19.37, -7.76, 0.0], ["Ir", 5.76, -7.71, -9.67], ["Ir", 7.73, -5.82, -9.69], ["Ir", 9.58, -3.9, -9.71], ["Ir", 5.81, -9.63, -7.76], ["Ir", 7.71, -7.71, -7.75], ["Ir", 9.66, -5.83, -7.72], ["Ir", 11.63, -3.87, -7.63], ["Ir", 13.59, -1.9, -7.73], ["Ir", 15.5, 0.01, -7.75], ["Ir", 5.91, -11.62, -5.78], ["Ir", 7.72, -9.64, -5.78], ["Ir", 9.66, -7.74, -5.78], ["Ir", 11.63, -5.83, -5.8], ["Ir", 13.59, -3.85, -5.81], ["Ir", 15.5, -1.92, -5.82], ["Ir", 7.75, -11.63, -3.85], ["Ir", 9.68, -9.69, -3.87], ["Ir", 11.62, -7.78, -3.89], ["Ir", 13.59, -5.84, -3.89], ["Ir", 15.49, -3.85, -3.87], ["Ir", 7.75, -13.57, -1.93], ["Ir", 9.67, -11.64, -1.95], ["Ir", 11.62, -9.7, -1.96], ["Ir", 13.59, -7.79, -1.96], ["Ir", 15.51, -5.84, -1.94], ["Ir", 17.44, -3.89, -1.94], ["Ir", 7.74, -15.49, 0.0], ["Ir", 9.66, -13.59, -0.02], ["Ir", 11.61, -11.63, -0.12], ["Ir", 13.6, -9.67, -0.03], ["Ir", 15.52, -7.77, 0.01], ["Ir", 17.45, -5.84, -0.01], ["Ir", 13.67, -11.6, 1.96], ["Ir", 15.54, -9.67, 1.95], ["Ir", 17.45, -7.75, 1.94], ["Ir", 3.87, -7.73, -7.76], ["Ir", 5.78, -5.81, -7.75], ["Ir", 7.73, -4.0, -7.75], ["Ir", 5.8, -7.74, -5.81], ["Ir", 7.73, -5.82, -5.81], ["Ir", 9.68, -3.9, -5.8], ["Ir", 11.65, -1.91, -5.81], ["Ir", 13.57, 0.01, -5.81], ["Ir", 5.83, -9.67, -3.85], ["Ir", 7.73, -7.76, -3.87], ["Ir", 9.65, -5.85, -3.9], ["Ir", 11.63, -3.87, -4.0], ["Ir", 13.6, -1.91, -3.91], ["Ir", 15.5, 0.0, -3.89], ["Ir", 5.82, -11.64, -1.93], ["Ir", 7.74, -9.71, -1.95], ["Ir", 9.65, -7.79, -1.98], ["Ir", 11.62, -5.92, -2.04], ["Ir", 13.67, -3.87, -1.97], ["Ir", 15.51, -1.93, -1.96], ["Ir", 7.74, -11.65, -0.02], ["Ir", 9.65, -9.71, -0.04], ["Ir", 11.63, -7.89, -0.02], ["Ir", 13.68, -5.85, 0.0], ["Ir", 15.5, -3.91, -0.02], ["Ir", 7.73, -13.58, 1.93], ["Ir", 9.58, -11.66, 1.92], ["Ir", 11.66, -9.61, 1.93], ["Ir", 13.62, -7.78, 1.96], ["Ir", 15.51, -5.84, 1.94], ["Ir", 17.46, -4.0, 1.92], ["Ir", 13.62, -9.67, 3.91], ["Ir", 15.53, -7.75, 3.88], ["Ir", 17.46, -5.84, 3.88], ["Ir", 3.87, -5.82, -5.83], ["Ir", 5.78, -3.91, -5.8], ["Ir", 7.75, -1.96, -5.71], ["Ir", 3.88, -7.75, -3.88], ["Ir", 5.8, -5.83, -3.89], ["Ir", 7.74, -3.9, -3.89], ["Ir", 9.68, -1.92, -3.9], ["Ir", 11.64, 0.01, -3.89], ["Ir", 13.56, 1.94, -3.89], ["Ir", 5.82, -7.76, -1.96], ["Ir", 7.73, -5.84, -1.97], ["Ir", 9.58, -3.87, -1.97], ["Ir", 11.62, -1.82, -1.97], ["Ir", 13.57, 0.01, -1.96], ["Ir", 5.83, -9.72, -0.04], ["Ir", 7.73, -7.78, -0.04], ["Ir", 9.57, -5.84, -0.03], ["Ir", 11.63, -3.8, 0.06], ["Ir", 13.59, -1.93, -0.04], ["Ir", 15.47, 0.02, -0.06], ["Ir", 5.82, -11.65, 1.92], ["Ir", 7.73, -9.75, 1.9], ["Ir", 9.66, -7.8, 1.82], ["Ir", 11.67, -5.82, 2.05], ["Ir", 13.59, -3.89, 1.94], ["Ir", 15.43, -1.95, 1.84], ["Ir", 7.74, -11.66, 3.87], ["Ir", 9.67, -9.81, 3.89], ["Ir", 11.78, -7.76, 3.9], ["Ir", 13.6, -5.82, 3.91], ["Ir", 15.52, -4.0, 3.9], ["Ir", 13.59, -7.74, 5.83], ["Ir", 15.52, -5.82, 5.84], ["Ir", 17.47, -3.92, 5.85], ["Ir", 15.5, 1.92, -5.82], ["Ir", 3.87, -3.9, -3.89], ["Ir", 5.81, -1.96, -3.87], ["Ir", 7.78, -0.01, -3.85], ["Ir", 3.88, -5.82, -1.98], ["Ir", 5.83, -3.91, -1.98], ["Ir", 7.75, -1.93, -1.96], ["Ir", 9.68, 0.02, -1.95], ["Ir", 11.64, 1.96, -1.95], ["Ir", 13.56, 3.87, -1.93], ["Ir", 3.89, -7.76, -0.14], ["Ir", 5.84, -5.82, -0.05], ["Ir", 7.75, -3.88, -0.02], ["Ir", 9.66, -1.93, -0.01], ["Ir", 11.63, 0.03, -0.1], ["Ir", 13.58, 1.97, -0.03], ["Ir", 5.94, -7.78, 1.92], ["Ir", 7.77, -5.82, 1.89], ["Ir", 9.69, -3.89, 1.93], ["Ir", 11.63, -2.03, 1.95], ["Ir", 13.65, 0.03, 1.9], ["Ir", 5.84, -9.74, 3.9], ["Ir", 7.69, -7.79, 3.89], ["Ir", 9.73, -5.76, 3.9], ["Ir", 11.66, -3.91, 3.92], ["Ir", 13.47, -1.97, 3.93], ["Ir", 15.5, 0.08, 3.89], ["Ir", 5.81, -11.65, 5.8], ["Ir", 7.74, -9.72, 5.84], ["Ir", 9.7, -7.75, 5.92], ["Ir", 11.67, -5.8, 5.86], ["Ir", 13.57, -3.9, 5.86], ["Ir", 15.52, -1.95, 5.97], ["Ir", 11.64, -7.76, 7.75], ["Ir", 13.59, -5.81, 7.76], ["Ir", 15.52, -3.89, 7.78], ["Ir", 1.92, -3.89, -1.98], ["Ir", 3.88, -1.96, -2.05], ["Ir", 5.83, 0.0, -1.96], ["Ir", 3.87, -3.98, -0.04], ["Ir", 5.91, -1.92, -0.04], ["Ir", 7.75, 0.02, -0.02], ["Ir", 9.69, 1.95, -0.04], ["Ir", 11.63, 3.89, -0.01], ["Ir", 3.86, -5.73, 1.9], ["Ir", 5.82, -3.89, 1.83], ["Ir", 7.76, -1.93, 1.84], ["Ir", 9.6, 0.03, 1.92], ["Ir", 11.63, 2.06, 1.93], ["Ir", 3.98, -7.78, 3.99], ["Ir", 5.85, -5.91, 3.91], ["Ir", 7.84, -3.97, 3.89], ["Ir", 9.8, -1.97, 3.92], ["Ir", 11.61, -0.01, 4.0], ["Ir", 5.84, -7.76, 5.86], ["Ir", 7.77, -5.82, 5.88], ["Ir", 9.73, -3.91, 5.87], ["Ir", 11.63, -1.97, 5.87], ["Ir", 5.8, -9.67, 7.74], ["Ir", 7.74, -7.74, 7.76], ["Ir", 9.7, -5.8, 7.77], ["Ir", 1.83, -1.92, 0.0], ["Ir", 3.86, 0.11, 0.0], ["Ir", 5.79, 1.93, -0.03], ["Ir", 1.92, -3.85, 1.92], ["Ir", 3.84, -1.88, 2.01], ["Ir", 5.8, 0.06, 1.93], ["Ir", 3.76, -3.84, 3.89], ["Ir", 3.89, -5.82, 5.88], ["Ir", 3.9, -7.75, 7.77], ["Ir", 7.75, -17.42, -1.94]]}, "run_times": ["relaxations with the learned potential PET-MAD, and not DFT, 5 runs (59 to 220 atoms): 27 to 46 s each on 4 vCPUs (AMD EPYC).", "PBEsol relaxation, in VASP, 4 runs (208 to 220 atoms): 2,159 to 11,923 s each on 32 vCPUs (AMD EPYC, Intel Xeon).", "r²SCAN single point with optical matrix elements, in VASP, 6 runs (208 to 220 atoms): 3,847 to 7,755 s each on 32 vCPUs (AMD EPYC).", "PBEsol single point with optical matrix elements, in VASP, 6 runs (208 to 220 atoms): 3,660 to 6,343 s each on 32 vCPUs (AMD EPYC).", "LDA single point with optical matrix elements, in VASP, 6 runs (208 to 220 atoms): 3,058 to 6,611 s each on 32 vCPUs (AMD EPYC, Intel Xeon)."]}